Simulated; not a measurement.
{"formula": "SmHS", "space_group": "P-6m2", "property": "effective masses", "method": {"name": "r²SCAN without spin–orbit coupling or phonons, as the bare bands' conductivity masses, averaged over each edge's carriers at 300 K", "program": "Our DFT code and BoltzTraP2 26.3.1", "known_error": "We have no test with 4f electrons in the core, and in our tests against HSE06 with spin–orbit coupling, r²SCAN's mean masses were 8% off for the electrons of 12 semiconductors and 13% off for the holes of nine, which were mostly too light."}, "notes": ["A carrier's mass is the harmonic mean over directions.", "The distance to the next band is the least at one k-point, among the states within 0.1 eV of the edge.", "Real 4f levels, which are left out, can lie within the gap, and then take the place of a band edge.", "The remaining notes are on the crystal's structure and ground state.", "Sm is calculated as trivalent, with its 4f electrons held in the core, so their moment and levels are left out. Its PAW file is pslibrary's, regenerated with an added f projector that was set by agreement with VASP.", "Sm's empty 4f level may really lie below the conduction band, and narrow the gap.", "The gap in r²SCAN is usually too narrow, unless a real 4f level lies inside it."], "structure": {"cell": {"a": 3.839, "c": 3.824}, "sites": [["Sm", "1a", 0, 0, 0], ["H", "1c", "1/3", "2/3", 0], ["S", "1f", "2/3", "1/3", 0.5]], "relaxed_in": "r²SCAN", "starting_structure": "a calculated one from the Alexandria database"}, "values": {"electron_mass_mₑ": 0.31, "electron_masses_by_direction_mₑ": {"in the ab plane": 0.26, "along c": 0.5}, "electron_density_of_states_mass_mₑ": 0.32, "effective_density_of_conduction_states_at_300_K_per_cm3": 4.5e+18, "conduction_bottom_at": "Γ", "distance_to_the_next_conduction_band_eV": 2.09, "hole_mass_mₑ": 0.28, "hole_masses_by_direction_mₑ": {"in the ab plane": 0.2, "along c": 1.3}, "hole_density_of_states_mass_mₑ": 0.36, "effective_density_of_valence_states_at_300_K_per_cm3": 5.4e+18, "valence_top_at": "A", "distance_to_the_next_valence_band_eV": 1.2}, "ground_state": {"method": "r²SCAN", "program": "our DFT code", "energy_above_hull_meV_per_atom": 0, "magnetic_order_without_4f_moments": "none"}, "run_times": {"this_property": ["Our DFT code, r²SCAN single point with band energies, 6 runs (3 atoms, 6×6×6 k-mesh): from 5 s (bands at 78 k-points) to 9 s (bands at 96 k-points) on 4 vCPUs (Intel Xeon), summing to 38 s.", "BoltzTraP2, band interpolation and Boltzmann transport (3 atoms, 3 bands, 289 irreducible k-points): 47 s on 4 vCPUs (Intel Xeon).", "Together these used 5.7 vCPU-minutes."]}}